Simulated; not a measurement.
{"film": "amorphous In–Ga–Zn oxide (In:Ga:Zn = 3:1:1)", "defect": "two H in an oxygen vacancy", "method": "Plane-wave PAW DFT in VASP 6.6.1, with the potentials In_d, Ga_d_GW, Zn, O and H, at 450 eV, in a periodic amorphous cell of about 72 metal atoms, made self-consistent at the one k-point (¼, ¼, ¼). Each run begins with a rough one in PBEsol, which in a charged cell gives a BRMIX warning, as it starts from neutral atoms. Every run is a single point at a structure that r²SCAN relaxed in our DFT code, in a cell that a learned potential had quenched. A defect's structure is a minimum from a search about one site. It needn't be the lowest there, nor its charge the stable one. The cell has one defect for about 100 O, and a uniform background cancels any charge. Its O are matched to the perfect film's by the least movement, which also names any vacant site, and a distance from the defect is from the nearest of that site and its H. r²SCAN and LAK are meta-GGAs, and HSE06 is a screened hybrid. A quadrupole coupling, as NMR sees it, is C_Q = eQV_zz/h, where V_zz is the largest principal value in size of the electric field gradient at the nucleus, with the atoms at rest and no spin. η is that tensor's asymmetry, from 0 to 1, and near 1 the sign of C_Q means little. Q is 2.85783 for ²H, −25.58 for ¹⁷O, 772 for ¹¹⁵In, 107 for ⁷¹Ga and 122 for ⁶⁷Zn, in mb (Pyykkö, Mol. Phys. 116, 1328, 2018), the last good to 8%. The cores are frozen, so their polarisation is left out. The atoms described are any H, any hydroxyl's O, the nearest metal to any H on metal and, where electrons are trapped, the nearby metal or pair of metals whose spheres gain most s electrons in r²SCAN. Beside an H, those must also match the metals that hold the electrons in our DFT code. If that leaves no O or no metal, the most changed one is added, which is that within 4 Å whose 1s level the defect moves most, up or down. In, Ga and Zn count as bonded to O within 2.65, 2.35 and 2.5 Å, and to H within 2.45, 2.2 and 2.25, and H to O within 1.3.", "film's_making": "The film is modelled by 8 cubic, periodic and stoichiometric cells of 168 atoms, with no surface and no hydrogen of their own. A learned potential cooled each from a melt, at 10 K/ps from 1,900 to 700 K, at no pressure. r²SCAN relaxed the cells to zero pressure, though a cube keeps a shear stress of about 1 GPa, and aged them: it put a vacancy (neutral, and +2) or a proton at each O, or a hydride beside each metal atom, relaxed, undid that and relaxed again, and kept any form that was over 0.04 eV lower with no O–O or metal–metal bond. A wider search can still find lower ones. A sputtered or ALD film isn't made so, and its structure may differ.", "known_errors": "Against PySCF's r²SCAN with all electrons in 11 small molecules, the gradients at In, Ga and Zn were on average 10 to 12% too small with the usual potentials, and 2 to 4% with semicore ones, which free the next s and p shells. With either they were about 4% too small at O, and 3% too large at H. In four cells of amorphous InGaZnO₄, semicore potentials raised In's by 10%, Ga's by 9% and Zn's by 4%. No value here is corrected for that. In five defects' cells with the usual potentials, a cutoff of 600 eV or four k-points moved an element's in r²SCAN by under 1% on average. No larger cell was tried, and no second code has repeated a film.", "lab_check": "Against seven measured couplings of Zn, Ga and O in crystalline oxides and hydroxides, r²SCAN's median miss was 20%, which misses our bar of 15%, LAK's 20% and HSE06's 18%. r²SCAN's were 20 to 26% too small at three Ga, 43% at the one Zn, and up to 17% too large at three O. With semicore potentials, which we tried afterwards, its median miss was 18%. We found none at In or H, or in a film.", "series": "Quadrupole couplings: pairs of H in oxygen vacancies in amorphous In–Ga–Zn oxide (In:Ga:Zn = 3:1:1)", "cell": {"name": "cell 2, site 159", "atoms_with_no_defect": "In42 Ga14 Zn14 O98", "side_Å": 12.91, "film's_density_g/cm³": 6.27}, "charge": "+2", "hydrogen_is": "one H on metal and a hydroxyl", "metals_about_the_vacant_site_in_the_perfect_film": "In2Zn2", "atoms_within_4_Å_of_the_defect_or_described_below,_by_their_numbers_in_this_cell,_xyz_in_Å": "the vacant site: -0.05 -0.19 -0.20; H 167: 0.00 0.00 0.00; H 168: -0.46 1.40 3.03; O 79: -1.30 0.93 2.86; In 30: -0.30 -0.82 1.64; Zn 65: 1.96 0.60 -0.06; O 125: -0.06 3.19 2.12; O 153: 1.33 0.06 2.58; In 21: -1.46 1.04 -1.78; In 5: -1.93 2.52 1.39; O 96: -1.94 -1.04 -1.77; Zn 62: -0.53 -2.41 -1.61; In 32: -2.12 0.24 4.79; Ga 47: 1.38 0.04 4.44; O 141: 2.42 -1.22 0.34; O 148: -2.59 1.11 0.07; O 100: -0.18 -0.34 5.32; Ga 46: -0.34 4.26 3.62; O 135: 2.12 1.70 4.67; O 142: -0.86 3.51 5.24; O 131: 1.74 2.54 0.22; Zn 60: -3.08 -0.97 0.01; O 166: -2.20 -1.53 1.67; O 118: -0.06 0.60 -3.40; In 40: 2.22 3.14 2.26; O 87: 2.64 0.90 -1.89; O 81: -0.34 2.82 -1.87; O 85: 0.99 -2.37 -2.66; O 90: 0.63 -2.71 2.30; O 162: -1.05 -3.66 -0.31; In 4: 1.10 3.11 5.83; O 76: 1.45 4.43 4.01; O 127: -3.61 3.26 2.36; O 139: -3.91 0.14 3.69; In 0: 2.03 -0.55 -3.29; In 38: 2.56 -1.75 2.37", "nuclei": [{"nucleus": "²H of atom 167", "is": "an H on metal", "neighbours_(and_how_many_O_each_metal_has)": "In at 1.86 Å (4 O), Zn at 2.05 Å (3 O); nearest O at 2.73 and 2.82 Å", "C_Q_MHz": {"r²SCAN": 0.038, "LAK": 0.04, "HSE06": 0.039}, "η": {"r²SCAN": 0.51, "LAK": 0.53, "HSE06": 0.52}}, {"nucleus": "²H of atom 168", "is": "a hydroxyl's H", "neighbours_(and_how_many_O_each_metal_has)": "nearest O at 0.972 and 2.05 Å; its O has In at 2.20 Å (5 O), In at 2.26 Å (5 O), In at 2.36 Å (4 O)", "C_Q_MHz": {"r²SCAN": 0.276, "LAK": 0.276, "HSE06": 0.278}, "η": {"r²SCAN": 0.03, "LAK": 0.03, "HSE06": 0.03}}, {"nucleus": "¹⁷O of atom 79", "is": "a hydroxyl's O", "neighbours_(and_how_many_O_each_metal_has)": "In at 2.20 Å (5 O), In at 2.26 Å (5 O), In at 2.36 Å (4 O); H at 0.972 Å", "from_the_defect_Å": 0.97, "in_the_perfect_film": "In at 2.07 Å (5 O), In at 2.11 Å (5 O), In at 2.12 Å (5 O)", "moved_from_there_Å": 0.06, "in_the_perfect_film_in_r²SCAN": {"C_Q_MHz": 6.09, "η": 0.27}, "C_Q_MHz": {"r²SCAN": -5.04, "LAK": -5.4, "HSE06": -5.01}, "η": {"r²SCAN": 0.45, "LAK": 0.39, "HSE06": 0.48}}, {"nucleus": "¹¹⁵In of atom 30", "is": "the nearest metal to an H on metal", "neighbours": "O at 2.03, 2.08, 2.20 and 2.36 Å; H at 1.86 Å; nearest metal In at 3.09 Å", "from_the_defect_Å": 1.86, "in_the_perfect_film": "O at 2.05, 2.09, 2.12, 2.12 and 2.31 Å; nearest metal In at 3.19 Å", "moved_from_there_Å": 0.28, "in_the_perfect_film_in_r²SCAN": {"C_Q_MHz": -254, "η": 0.7}, "C_Q_MHz": {"r²SCAN": 316, "LAK": 315, "HSE06": 332}, "η": {"r²SCAN": 0.84, "LAK": 0.83, "HSE06": 0.86}}], "other_atoms_within_4_Å": {"columns": "the atom (and its neighbours), its distance from the defect in Å, C_Q in MHz in the perfect film in r²SCAN, the same here in r²SCAN, LAK and HSE06, and η here in r²SCAN", "rows": ["Zn 65 (3 O and 1 H, was 4 O) 2.05 21.3 36.2 36.8 36.8 0.72", "O 125 (In3Ga) 2.05 3.24 2.89 2.69 3.05 0.38", "O 153 (In2Ga) 2.29 2.08 -2.11 -1.92 -2.22 0.93", "In 21 (5 O, was 6 O) 2.45 -199 296 294 312 0.41", "In 5 (5 O) 2.47 157 -117 -116 -124 0.14", "O 96 (InGaZn2) 2.60 -2.55 2.74 2.61 2.83 0.23", "Zn 62 (3 O, was 4 O) 2.67 21.9 50.9 51.9 51.5 0.46", "In 32 (5 O) 2.68 301 240 236 253 0.82", "Ga 47 (4 O) 2.69 20.4 18.1 18.1 18.8 0.57", "O 141 (In2Zn) 2.73 2.60 -3.04 -2.90 -3.11 0.86", "O 148 (In3Zn) 2.82 2.45 2.50 2.33 2.64 0.64", "O 100 (In2Ga) 2.88 4.17 4.30 3.97 4.55 0.62", "Ga 46 (4 O) 2.93 25.5 22.1 22.1 23.0 0.80", "O 135 (In2Ga) 3.07 3.75 3.89 3.62 4.11 0.58", "O 142 (In2Ga) 3.08 4.79 4.56 4.07 4.89 0.23", "O 131 (In3Zn) 3.09 3.09 3.24 3.03 3.42 0.62", "Zn 60 (5 O) 3.14 -24.8 -26.4 -26.7 -27.4 0.31", "O 166 (InGaZn) 3.15 4.04 4.07 3.81 4.23 0.60", "O 118 (In3Ga) 3.29 1.10 -1.33 -1.19 -1.47 0.78", "In 40 (5 O) 3.30 -262 -279 -275 -298 0.79", "O 87 (In3Zn) 3.36 -2.09 -2.15 -1.99 -2.32 0.91", "O 81 (In3Ga) 3.41 -1.43 -1.66 -1.57 -1.76 0.22", "O 85 (In3Zn) 3.45 1.80 1.74 1.58 1.82 0.74", "O 90 (In4) 3.61 1.65 2.16 1.94 2.36 0.14", "O 162 (In3Zn) 3.62 1.69 -2.01 -1.86 -2.07 0.54", "In 4 (5 O) 3.63 -154 -160 -157 -170 0.61", "O 76 (In3Ga) 3.72 1.66 -1.60 -1.53 -1.66 0.80", "O 127 (In2Zn2) 3.72 2.43 2.62 2.46 2.80 0.99", "O 139 (In2Ga) 3.73 5.86 5.94 5.50 6.22 0.56", "In 0 (6 O) 3.74 -265 -272 -270 -288 0.56", "In 38 (5 O) 3.90 265 295 291 313 0.53"]}, "run_times": ["r²SCAN ground state, with core levels and field gradients, in VASP, 2 runs (168 to 169 atoms): 651 to 664 s each on 16 vCPUs (AMD EPYC, Intel Xeon).", "LAK ground state, with core levels and field gradients, in VASP (169 atoms): 954 s on 16 vCPUs (AMD EPYC).", "HSE06 ground state, with core levels and field gradients, in VASP (169 atoms): 3,040 s on 16 vCPUs (AMD EPYC)."]}